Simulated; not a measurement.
{"material": "amorphous Si₀.₈Ta₀.₂O₂.₁ on InAs", "family": "amorphous insulators on silicon, germanium and other cubic channels", "design": {"channel": "InAs", "host": "Si", "guest": "Ta", "share": 0.2, "nitrogen": 0}, "what": "band alignment of amorphous Si₀.₈Ta₀.₂O₂.₁ and InAs(001), as the mean of 10 stacks", "method": "A stack is periodic, with two abrupt interfaces on InAs(001), and has no native oxide, interlayer, hydrogen or fixed charge. Both of the channel's faces end in In. The insulator has just enough extra anions to take the electrons of the faces' cut bonds. The insulator was melted and quenched between the faces by the learned potential PET-MAD, with every mass set to 25 u, under restraints that keep the channel whole, its back bonds free of anions, the anions apart and the film unpolarised. Then r²SCAN relaxed it for up to about eight steps at one k-point, with the channel's inner planes held, and lined up the two sides by the potentials at their atoms. The insulator's edges are medians over 6 cells of the glass alone, which PET-MAD quenched and r²SCAN relaxed. They are from PBE0 with 1/ε∞ of exact exchange, in one snapshot of PET-MAD's zero-point and 300 K vibrations. The channel's edges are HSE06's at r²SCAN's lattice, with the valence edge raised as spin–orbit coupling raises r²SCAN's. The code is our DFT code, but for the channel's lattice and spin–orbit shift and the glass's ε∞, which are VASP's. The optical permittivity is from r²SCAN in VASP.", "check_against_measurements": {"summary": "This method failed its check, against internal photoemission from one group on 12 channels and photoemission from seven groups on silicon. Between channels, a change in the insulator's conduction edge over the channel's valence edge was 0.68 eV off (root mean square), where 0.5 was allowed and predicting no change gives 0.70. A change of insulator was 0.69 eV off for electrons, against 0.64, and 0.87 for holes, against 0.92. Without silica, both were about twice as far off as predicting no change. Against internal photoemission, the conduction edges of insulators other than silica lay 0.5 eV too low on silicon, on average, and 0.5 eV too high on germanium. Barriers for holes were 0.7 eV too high on average, and Al₂O₃'s and HfO₂'s on silicon 0.9 to 2.3 eV too high. Nine of the alloy channels weren't compared, SiGe among them. The channel's gap, which the barrier for electrons subtracts, is unchecked, as are the density, the permittivity and the bonds.", "properties": {}}, "caveats": ["The potential feels no long-range field, and it sets where the ions near the interface end up, and so the interface's dipole. Melting eight pairs again in r²SCAN moved their mean barriers by up to 0.7 eV, and the standard errors leave that out.", "A stack has a gap if r²SCAN gives it over 0.3 eV at its one k-point. The others are averaged in, and the mean is unsound if they are the majority.", "By our own rule, a cell is partly crystallised if its cations' strongest Bragg peak is over half a perfect crystal's. Glassy ones have 0.15 to 0.4 of it, and some lie between.", "The hybrid's gaps of these glasses can miss those of real films by about 2 eV either way. Silica's is 9.9 eV against a measured 8.9 (Afanas'ev and Stesmans, 2000)."], "percent_of_stacks_with_a_gap": 100.0, "channel_gap_ev": 0.236, "values": {"electron_barrier_ev": 4.225, "hole_barrier_ev": 3.783, "insulator_gap_ev": 8.244, "density_g_cm3": 3.264, "optical_permittivity": 2.46}, "standard_errors_of_sampling": {"electron_barrier_ev": 0.205, "hole_barrier_ev": 0.216, "insulator_gap_ev": 0.117, "density_g_cm3": 0.043, "optical_permittivity": 0.027}, "standard_deviation_between_stacks_ev": 0.628, "with_the_glass_edges_from": {"r2scan": {"electron_barrier_ev": 3.02, "hole_barrier_ev": 1.669}, "hse06": {"electron_barrier_ev": 3.397, "hole_barrier_ev": 2.5}, "dielectric_dependent_pbe0_at_rest": {"electron_barrier_ev": 4.326, "hole_barrier_ev": 3.987}}, "partly_crystallised_but_counted_with_the_rest": {"stacks": "0 of 10", "cells_of_the_glass": "0 of 6"}, "definitions": "The barrier for holes is the channel's valence edge less the insulator's, and that for electrons is the insulator's conduction edge less the channel's. By our own rule, the glass's valence edge passes over one filled level for every 20 anions, which in oxides usually puts it 0.2 to 0.7 eV under the highest, and with nitrogen can put it further. Its conduction edge passes over up to as many empty levels that are spread over fewer than ten atoms.", "run_times": ["r²SCAN and HSE06 on the channel's crystal in our DFT code (8 atoms): 52 s on 16 vCPUs (AMD EPYC).", "melt, quench and vibrations of the glass with PET-MAD, 6 runs (124 atoms): 1,035 to 2,204 s each on 4 vCPUs (AMD EPYC, Intel Xeon).", "r²SCAN relaxation of the glass in our DFT code, 6 runs (124 atoms): 179 to 843 s each on 16 vCPUs (AMD EPYC).", "levels of the glass in our DFT code, once with HSE06 and twice with dielectric-dependent PBE0, 6 runs (124 atoms): 319 to 1,192 s each on 16 vCPUs (AMD EPYC, Intel Xeon).", "melt and quench of the insulator on the channel with PET-MAD, 10 runs (255 atoms): 1,071 to 1,576 s each on 16 vCPUs (AMD EPYC).", "r²SCAN relaxation of the stack in our DFT code, 10 runs (255 atoms): 406 to 662 s each on 16 vCPUs (AMD EPYC, Intel Xeon)."]}